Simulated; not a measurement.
{"material": "amorphous SiO₂/largely crystalline HfO₂ with an oxide layer of 75% Lu and 25% Ca", "family": "dipole layers between amorphous silica and largely crystalline hafnia", "design": {"dopant": "Ca", "codopant": "Lu", "share": 75}, "added_cations_1e14_per_cm2": {"Ca": 1.81, "Lu": 5.44}, "method": "Learned potentials made this structure. NEP89 quenched the two films, and PET-MAD relaxed them, and then, with every mass set to 25 u, melted the middle of the stack at 5000 K, held it at 3200 K for 4.5 ps, cooled it to 1400 K in 9 ps and then to 100 K, and relaxed it. r²SCAN at 500 eV (PAW, Γ point, dipole correction) then relaxed it for up to 12 steps, towards 0.12 eV/Å. Atoms tagged 0 stayed where the potentials put them, and those tagged 2 moved as one body. The undoped stacks' and crystalline oxides' values were calculated beforehand in the DFT code, with the same PAW files. A threshold shift is the vacuum step of a blank, which is the same stack with a layer of HfO₂, less this stack's.", "check_against_measurements": "This method missed its check: for six elements, differences between mean shifts were 0.32 V off, where 0.25 was allowed and predicting no change gives 0.44. That supports a large change's direction, and not its size. The other quantities are unchecked. No measured shift was compared for Ca. No measured shift was compared for Lu.", "limits": "There is no silicon channel, gate metal or fixed charge, and the layer was put at the interface by hand. The potentials have no explicit long-range electrostatics. PET-MAD's energies favour large dipoles more than r²SCAN's do, so it probably exaggerates differences between layers. The slab's free faces can set its gap. The melt's height is fixed by an assumed volume for each oxide, which the added thickness mostly repeats.", "note": "This is one small glass. Its step scatters from glass to glass by 0.6 to 1.2 V, depending on the layer, so only the mean of many is a prediction. A state's shares are as the DFT code divides it among the atoms, and another division would give other shares.", "zero_of_the_shifts": "The blank only adds HfO₂ to HfO₂, which should shift nothing, yet its vacuum step lies 0.26 ± 0.05 V from that of the stack with no layer, for an unknown cause. So the zero of these shifts is unsure by about that much, and those from the blank were mostly more negative than the measured ones.", "threshold_shift_of_all_cells_V": {"mean": -0.442, "standard_error": 0.078, "cells": 128, "mean_from_the_stack_with_no_layer": -0.178}, "r2SCAN": {"vacuum_step_hafnia_less_silica_eV": 0.038, "slab_gap_eV": 3.611, "highest_filled_state_shares": {"O": 0.89, "Si": 0.0, "Hf": 0.02, "Ca": 0.0, "Lu": 0.09}, "lowest_empty_state_shares": {"O": 0.69, "Si": 0.24, "Hf": 0.01, "Ca": 0.01, "Lu": 0.05}, "threshold_shift_V": -1.268, "largest_force_left_eV_per_angstrom": 0.095, "dopants": {"Ca": {"effective_coordination_number": 5.37, "oxygen_bond_angstrom": 2.306, "share_of_its_oxygens_on_Si": 0.2, "share_of_its_oxygens_on_Hf": 0.9}, "Lu": {"effective_coordination_number": 5.24, "oxygen_bond_angstrom": 2.193, "share_of_its_oxygens_on_Si": 0.27, "share_of_its_oxygens_on_Hf": 0.77}}, "Si_O_Si_bridges": 43, "oxygens_on_one_Si": 9, "O_O_bonds": 0}, "structure_from_the_learned_potentials": {"cell_angstrom": [10.5, 10.5, 29.0], "elements": "O Si O O Si Si O O O O O Si O Si O Si O O Si O O O O Si Si O Si O Si O Si O O O Si Si O O Si O O O Si O Si O Si Si Si O O O Si Si O O O Si O O O O O O O Si O O O O O O O O O Hf Hf O O O O O O O O Hf O O O O O O O Hf O O O O O O Hf Hf O O O O Hf O Hf Hf O O O Hf Hf O O O O Hf O O O Hf O Hf O O O Hf Hf Hf O Hf O Hf O Hf Hf Hf Hf O O Hf Ca O Lu O O O Ca O O Lu Lu Lu O O Lu Lu O O O", "tags": "1000001100100110001011011011110010101011100100010011000011100010000010102122111222221221122212122111122111111221111212211121222222222211112211111111111111111111111", "positions_angstrom": [[8.954, 9.409, 9.753], [5.124, 1.172, 6.306], [5.323, 3.706, 8.644], [8.865, 1.651, 6.009], [7.66, 2.62, 6.528], [10.136, 1.412, 6.98], [7.183, 1.811, 12.992], [3.277, 0.196, 10.688], [8.237, 4.099, 6.276], [4.528, 6.225, 8.65], [9.39, 5.562, 12.233], [8.641, 9.618, 8.136], [7.549, 8.554, 5.285], [3.802, 10.256, 12.165], [10.204, 10.04, 12.179], [0.167, 6.698, 8.67], [8.772, 8.165, 7.434], [3.753, 8.69, 9.112], [2.652, 9.848, 9.458], [9.89, 0.076, 7.858], [2.4, 2.752, 12.219], [4.833, 0.94, 12.553], [0.75, 8.021, 7.874], [0.232, 6.358, 11.68], [10.27, 10.052, 10.56], [2.434, 0.303, 8.17], [6.181, 8.709, 11.362], [7.059, 7.874, 12.398], [2.267, 3.716, 10.97], [3.431, 4.486, 10.174], [5.025, 7.752, 8.695], [9.002, 6.321, 5.466], [6.156, 2.012, 10.433], [10.246, 2.674, 8.008], [7.481, 1.219, 14.519], [6.013, 2.256, 8.841], [8.007, 10.229, 17.584], [3.163, 4.462, 7.247], [10.459, 2.571, 9.6], [1.495, 2.986, 9.763], [6.794, 10.218, 11.304], [3.552, 1.296, 5.926], [1.809, 5.321, 6.945], [0.694, 7.438, 12.703], [9.44, 5.14, 6.494], [1.423, 5.681, 8.498], [2.34, 0.419, 6.56], [9.971, 4.071, 12.008], [8.935, 7.883, 5.826], [7.305, 10.165, 7.412], [1.188, 9.417, 10.038], [8.072, 10.207, 14.311], [4.047, 4.688, 8.639], [1.264, 8.144, 6.325], [5.156, 1.198, 7.944], [0.493, 4.634, 6.224], [6.117, 8.038, 9.87], [6.264, 1.165, 11.821], [10.263, 1.14, 10.256], [9.471, 5.82, 7.972], [0.996, 1.225, 6.155], [10.416, 8.448, 5.422], [9.532, 3.532, 10.548], [2.024, 6.709, 6.078], [6.22, 2.295, 5.816], [6.49, 9.203, 6.364], [7.465, 2.416, 8.132], [5.609, 8.139, 7.219], [10.412, 6.956, 10.225], [2.268, 9.375, 6.038], [1.069, 4.862, 11.566], [5.518, 10.246, 5.629], [4.366, 5.031, 23.665], [10.358, 8.382, 15.138], [6.851, 10.28, 21.898], [8.326, 3.281, 23.284], [9.249, 6.786, 19.466], [5.186, 8.533, 19.932], [2.379, 8.174, 16.375], [1.601, 3.277, 21.899], [4.368, 8.529, 23.662], [6.848, 3.282, 21.902], [9.573, 3.289, 21.697], [4.369, 1.53, 23.662], [0.238, 8.459, 19.98], [5.736, 5.031, 22.192], [4.326, 10.282, 21.705], [2.964, 5.11, 16.684], [8.291, 4.913, 19.153], [1.601, 6.777, 21.901], [1.926, 1.525, 23.712], [9.621, 1.532, 23.651], [0.183, 3.345, 17.724], [0.487, 5.028, 22.184], [2.669, 7.063, 18.745], [7.18, 8.532, 23.713], [1.925, 5.025, 23.714], [2.593, 9.908, 18.846], [5.674, 1.531, 20.123], [0.168, 1.53, 20.023], [10.138, 3.397, 15.686], [0.49, 8.526, 22.182], [4.322, 6.783, 21.706], [5.673, 5.055, 20.156], [8.188, 8.538, 19.607], [8.162, 7.02, 14.61], [6.727, 1.352, 17.599], [5.784, 5.539, 15.711], [3.964, 6.719, 16.351], [0.491, 1.527, 22.181], [7.181, 1.53, 23.712], [3.394, 1.873, 19.056], [8.041, 6.915, 17.521], [9.268, 10.301, 19.418], [4.671, 3.3, 19.58], [1.926, 8.528, 23.712], [0.305, 5.22, 15.291], [6.85, 6.78, 21.902], [1.603, 10.278, 21.896], [9.486, 6.565, 15.979], [0.08, 6.809, 17.853], [3.761, 7.013, 14.352], [9.619, 5.033, 23.658], [9.527, 3.32, 19.543], [9.621, 8.529, 23.653], [8.327, 6.779, 23.286], [4.321, 3.286, 21.707], [9.573, 6.781, 21.697], [7.179, 5.03, 23.715], [3.071, 3.276, 23.291], [8.327, 10.279, 23.282], [5.738, 1.53, 22.191], [9.576, 10.281, 21.697], [3.073, 10.276, 23.288], [0.105, 10.131, 17.918], [6.865, 5.12, 17.342], [3.228, 4.713, 19.542], [4.317, 6.537, 19.696], [3.073, 6.776, 23.291], [5.739, 8.531, 22.19], [4.28, 0.018, 19.604], [6.003, 3.316, 17.947], [0.22, 5.047, 20.041], [1.404, 8.512, 18.177], [1.522, 1.4, 18.112], [10.163, 3.074, 13.208], [2.01, 8.183, 14.282], [5.386, 6.555, 18.018], [6.319, 1.304, 15.632], [2.59, 10.108, 13.237], [9.662, 10.441, 15.965], [8.678, 2.008, 15.311], [4.66, 8.86, 12.009], [1.619, 5.137, 18.241], [6.552, 8.547, 17.911], [1.12, 1.364, 13.229], [5.403, 10.46, 17.974], [0.834, 1.671, 15.291], [6.036, 7.156, 14.329], [8.983, 8.552, 13.365], [8.523, 4.609, 16.286], [8.3, 1.758, 19.003], [5.597, 8.24, 16.012]]}, "structure_after_r2SCAN": {"cell_angstrom": [10.5, 10.5, 29.0], "elements": "O Si O O Si Si O O O O O Si O Si O Si O O Si O O O O Si Si O Si O Si O Si O O O Si Si O O Si O O O Si O Si O Si Si Si O O O Si Si O O O Si O O O O O O O Si O O O O O O O O O Hf Hf O O O O O O O O Hf O O O O O O O Hf O O O O O O Hf Hf O O O O Hf O Hf Hf O O O Hf Hf O O O O Hf O O O Hf O Hf O O O Hf Hf Hf O Hf O Hf O Hf Hf Hf Hf O O Hf Ca O Lu O O O Ca O O Lu Lu Lu O O Lu Lu O O O", "tags": "1000001100100110001011011011110010101011100100010011000011100010000010102122111222221221122212122111122111111221111212211121222222222211112211111111111111111111111", "positions_angstrom": [[8.987, 9.406, 9.745], [5.124, 1.172, 6.306], [5.323, 3.706, 8.644], [8.865, 1.651, 6.009], [7.66, 2.62, 6.528], [10.136, 1.412, 6.98], [7.272, 1.812, 12.92], [3.317, 0.224, 10.654], [8.237, 4.099, 6.276], [4.528, 6.225, 8.65], [9.385, 5.489, 12.183], [8.641, 9.618, 8.136], [7.549, 8.554, 5.285], [3.877, 10.254, 12.115], [10.274, 10.03, 12.146], [0.167, 6.698, 8.67], [8.772, 8.165, 7.434], [3.753, 8.69, 9.112], [2.675, 9.852, 9.457], [9.89, 0.076, 7.858], [2.434, 2.704, 12.166], [4.902, 0.927, 12.528], [0.75, 8.021, 7.874], [0.22, 6.287, 11.638], [10.32, 10.034, 10.535], [2.434, 0.303, 8.17], [6.242, 8.724, 11.287], [7.139, 7.846, 12.255], [2.297, 3.697, 10.953], [3.446, 4.502, 10.172], [5.025, 7.752, 8.695], [9.002, 6.321, 5.466], [6.17, 2.037, 10.422], [10.246, 2.674, 8.008], [7.548, 1.157, 14.431], [6.013, 2.256, 8.841], [8.114, 10.115, 17.412], [3.163, 4.462, 7.247], [10.511, 2.558, 9.585], [1.537, 3.003, 9.714], [6.835, 10.235, 11.211], [3.552, 1.296, 5.926], [1.809, 5.321, 6.945], [0.714, 7.396, 12.598], [9.44, 5.14, 6.494], [1.423, 5.681, 8.498], [2.34, 0.419, 6.56], [9.977, 4.005, 11.972], [8.935, 7.883, 5.826], [7.305, 10.165, 7.412], [1.228, 9.374, 10.025], [8.114, 10.148, 14.161], [4.047, 4.688, 8.639], [1.264, 8.144, 6.325], [5.156, 1.198, 7.944], [0.493, 4.634, 6.224], [6.164, 8.054, 9.799], [6.323, 1.168, 11.788], [10.37, 1.118, 10.229], [9.471, 5.82, 7.972], [0.996, 1.225, 6.155], [10.416, 8.448, 5.422], [9.546, 3.49, 10.503], [2.024, 6.709, 6.078], [6.22, 2.295, 5.816], [6.49, 9.203, 6.364], [7.465, 2.416, 8.132], [5.609, 8.139, 7.219], [10.36, 6.924, 10.208], [2.268, 9.375, 6.038], [1.072, 4.813, 11.529], [5.518, 10.246, 5.629], [4.524, 4.885, 23.408], [10.426, 8.291, 14.999], [7.008, 10.134, 21.64], [8.483, 3.134, 23.027], [9.394, 6.643, 19.245], [5.339, 8.383, 19.683], [2.483, 8.093, 16.155], [1.758, 3.131, 21.642], [4.526, 8.383, 23.405], [7.005, 3.135, 21.645], [9.731, 3.143, 21.44], [4.526, 1.384, 23.405], [0.418, 8.278, 19.749], [5.893, 4.885, 21.935], [4.484, 10.136, 21.448], [3.066, 4.964, 16.408], [8.443, 4.77, 18.93], [1.758, 6.631, 21.644], [2.084, 1.379, 23.455], [9.778, 1.386, 23.394], [0.33, 3.233, 17.502], [0.645, 4.882, 21.927], [2.87, 6.924, 18.389], [7.338, 8.385, 23.456], [2.083, 4.879, 23.457], [2.71, 9.768, 18.626], [5.837, 1.386, 19.825], [0.322, 1.384, 19.768], [10.223, 3.31, 15.502], [0.648, 8.38, 21.924], [4.48, 6.636, 21.449], [5.811, 4.915, 19.893], [8.361, 8.403, 19.396], [8.244, 6.903, 14.432], [6.811, 1.221, 17.484], [5.886, 5.378, 15.498], [4.037, 6.6, 16.176], [0.648, 1.38, 21.924], [7.339, 1.383, 23.455], [3.534, 1.725, 18.8], [8.175, 6.779, 17.323], [9.408, 10.189, 19.204], [4.784, 3.167, 19.34], [2.084, 8.382, 23.455], [0.392, 5.113, 15.03], [7.007, 6.634, 21.645], [1.761, 10.132, 21.639], [9.598, 6.451, 15.779], [0.224, 6.658, 17.62], [3.833, 6.895, 14.155], [9.777, 4.886, 23.401], [9.677, 3.19, 19.317], [9.778, 8.383, 23.396], [8.484, 6.632, 23.028], [4.478, 3.14, 21.45], [9.731, 6.635, 21.44], [7.336, 4.884, 23.458], [3.229, 3.13, 23.034], [8.484, 10.133, 23.025], [5.896, 1.384, 21.933], [9.734, 10.135, 21.44], [3.231, 10.13, 23.031], [0.23, 9.991, 17.704], [6.969, 4.988, 17.126], [3.357, 4.586, 19.298], [4.456, 6.396, 19.453], [3.23, 6.63, 23.034], [5.896, 8.385, 21.933], [4.402, -0.131, 19.358], [6.122, 3.198, 17.727], [0.378, 4.909, 19.798], [1.523, 8.378, 17.963], [1.675, 1.262, 17.817], [10.19, 2.976, 13.132], [2.122, 8.107, 14.113], [5.522, 6.411, 17.778], [6.369, 1.235, 15.509], [2.659, 10.066, 13.157], [9.742, 10.345, 15.812], [8.758, 1.902, 15.231], [4.722, 8.863, 11.92], [1.746, 4.997, 17.99], [6.683, 8.405, 17.707], [1.164, 1.263, 13.132], [5.501, 10.281, 17.729], [0.916, 1.536, 15.17], [6.112, 6.991, 14.142], [9.037, 8.489, 13.273], [8.639, 4.492, 16.081], [8.445, 1.638, 18.804], [5.702, 8.092, 15.803]]}, "run_times": ["melt and quench of 2 cells with the learned potential PET-MAD, 64 runs (163 atoms): 2,431 to 6,362 s each on 4 vCPUs (AMD EPYC, Intel Xeon).", "r²SCAN relaxation, 128 runs (163 atoms): 152 to 1,458 s each on 16 vCPUs (AMD EPYC, Intel Xeon).", "HSE06 single point, 4 runs (163 atoms): 861 to 1,273 s each on 16 vCPUs (AMD EPYC, Intel Xeon)."]}